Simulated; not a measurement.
{"conductor": "TiAl (L10)", "space_group": "P4/mmm", "grain_boundary": "asymmetric 81° boundary (5 -2 2)/(-9 5 -6)", "series": ["Asymmetric high-angle grain boundaries in TiAl (L10)"], "method_of_the_energies": "Plane-wave PAW DFT in our DFT code, at 0 K, without vibrations or spin–orbit coupling. The periodic cell has 250 atoms, and two boundaries about 16 Å apart, which an inversion makes alike. r²SCAN relaxed its atoms (to 0.015 eV/Å, on a coarser mesh, and without the program's test for saddles) and its third vector. The energies are single points on a mesh of 18 k-points in the whole zone, in a single layer along the normal, with a Gaussian smearing of 0.15 eV extrapolated to none, and with the search for lower electronic states on. Those in PBEsol and RPBE are on r²SCAN's structures, scaled evenly to each method's own bulk volume. The plane waves fade out smoothly around 450 eV in r²SCAN, 450 eV in PBEsol and 450 eV in RPBE. The boundary's energy is the excess over the perfect crystal, strained as each grain is, on the same k-points in the plane, so that much of their error cancels.", "method_of_the_resistance": "Landauer transmission at zero bias between two semi-infinite perfect crystals, from plane-wave PAW DFT in our DFT code, in r²SCAN, PBEsol and LAK (the meta-GGA of Lebeda, Aschebrock and Kümmel), all on one structure. The junction's potential comes from a slab of 363 atoms, with about 15 Å or more of each crystal, k-points that span 38 Å or more, a Gaussian smearing of 0.1 eV and no search for lower electronic states. Each crystal's potential comes from a bulk run of its own. The plane waves fade out smoothly around 360 eV in r²SCAN, 330 eV in PBEsol and 570 eV in LAK. The conductance per area, G, is averaged over the electrons' energies at 300 K, with the atoms at rest, and is summed over 42 inequivalent k-points in r²SCAN, on a fixed mesh of 10×8. With G₁ and G₂ the perfect crystals' ballistic conductances, the specific resistance is 1/G − (1/G₁ + 1/G₂)/2, a formula that takes the arriving electrons' directions to be randomised. 1 fΩ m² is 10⁻¹⁵ Ω m². The junction is one boundary of the periodic cell, cut midway to the next on each side, and not relaxed again. The program's second, refined self-consistent run was left out.", "structure_found_by": "Learned potentials only proposed the structures. 4 independent searches, and one more from their best, made 17,178 trials on the learned NEP89 and PET-MAD-XS, many with annealing, that varied the grains' slide and the boundary's number of atoms, and exchanged unlike atoms, at the crystal's own composition. The learned PET-MAD ranked the best, and another learned potential annealed the lowest again. r²SCAN relaxed 9 candidates, and this is the lowest that ended soundly, as the relaxation's mesh ranked them. No larger repeat was tried, and the search kept the boundary to a layer about 10 Å thick.", "tests": "These tests began from our usual meshes, which have a single layer of k-points along the normal. We tested one randomly drawn high-angle boundary in each of nine conductors, in r²SCAN. Grains about 1.7 times as thick changed the energy by at most 3%. Outside MoSi2, they changed the resistance by 4% in Cu and by under 2% in the rest. In six, 18 Å of each crystal in place of 11, and a finer sum over k-points, each changed the resistance by under 1%. MoSi2's changed by 7% with a longer slab and by 2% with a finer sum. Searches twice as long, from other seeds, changed the energy by at most 1.9% for eight boundaries in elemental metals and eight in compounds, but two of their resistances by 5 and 9%. For one boundary each in CoAl, RhAl, IrAl, NiSi and NiSi2, 22 Å of each crystal in place of 15 changed the resistance by at most 0.4%, though a crystal's potential had strayed by up to 0.5 eV. On 15 ordered grain boundaries in 11 conductors, 25 Å of each crystal in the slab changed the resistance by at most 0.5%. As a second code, SIESTA with TBtrans repeated 21 of our smaller general boundaries and faults in PBEsol, on the same structures and by the same formula. Of those, 9 had guests, and all were drawn at random. Our DFT code's whole resistance differed from SIESTA's by a median 0.9%, and by at most 19%.", "lab_check": "We found no usable measurement of the resistance of a boundary or fault in such a compound. On elemental metals' clean boundaries this method missed its lab check, as in earlier studies, since real polycrystals resisted up to several times as much. These energies haven't been compared with measurements.", "geometry": {"chosen": "At random, from the boundaries with unlike planes on the two sides that fit a small periodic cell, are turned by over 15° and lie over 10° from a symmetric one. Those angles are the ordered crystal's, and not its underlying fcc lattice's. Boundaries whose cell can't have both a centre of inversion and the crystal's composition were passed over. It stands for a general boundary, but isn't a draw from a real film's.", "lower grain": {"plane": "(5 -2 2)", "along_x": "[0 -1 -1]"}, "upper grain": {"plane": "(-9 5 -6)", "along_x": "[-1 -3 -1]"}, "disorientation_deg": 81, "that_smallest_equivalent_rotation's_axis_from_the_boundary's_normal_deg": 39, "largest_strain_of_either_grain_in_the_plane_percent": 1.01, "r²SCAN_lattice_constants_A": [2.812, 2.812, 4.063]}, "doubts": ["Some of these results are doubtful; see the notes after them."], "energy_J_m2": {"r²SCAN": 1.07, "PBEsol": 1.05, "RPBE": 0.96}, "resistance": {"r²SCAN": {"specific_resistance_fOhm_m2": 1.54, "conductance_per_fOhm_m2": 0.3696, "perfect_crystal's_ballistic_conductance_per_fOhm_m2": {"lower grain": 0.856, "upper grain": 0.853}, "percent_of_channels_reflected": {"lower grain": 56.9, "upper grain": 56.7}, "percent_that_must_reflect_for_want_of_a_channel_at_the_same_wavevector_of_this_cell": {"lower grain": 6.0, "upper grain": 6.0}, "change_in_the_resistance_on_every_other_k_point_percent": 0.7}, "PBEsol": {"specific_resistance_fOhm_m2": 1.48, "conductance_per_fOhm_m2": 0.3819, "perfect_crystal's_ballistic_conductance_per_fOhm_m2": {"lower grain": 0.884, "upper grain": 0.878}, "percent_of_channels_reflected": {"lower grain": 56.8, "upper grain": 56.5}, "percent_that_must_reflect_for_want_of_a_channel_at_the_same_wavevector_of_this_cell": {"lower grain": 7.0, "upper grain": 6.0}, "change_in_the_resistance_on_every_other_k_point_percent": -0.1}, "LAK": {"specific_resistance_fOhm_m2": 1.58, "conductance_per_fOhm_m2": 0.3609, "perfect_crystal's_ballistic_conductance_per_fOhm_m2": 0.842, "percent_of_channels_reflected": 57.1, "percent_that_must_reflect_for_want_of_a_channel_at_the_same_wavevector_of_this_cell": 6.0, "change_in_the_resistance_on_every_other_k_point_percent": 0.7}}, "its_range_across_methods_as_percent_of_their_mean": 6.5, "resistivity_that_one_such_boundary_across_a_line_every_10_nm_would_add_uOhm_cm": {"r²SCAN": 15.4, "PBEsol": 14.8, "LAK": 15.8}, "resistance_over_that_of_a_wall_that_scatters_every_electron_at_random": {"r²SCAN": 1.3, "PBEsol": 1.3, "LAK": 1.3}, "copper_by_the_same_methods": {"of": "the mean of six asymmetric high-angle grain boundaries", "specific_resistance_fOhm_m2": {"r²SCAN": 0.185, "PBEsol": 0.184, "LAK": 0.19}, "this_one's_over_that": {"r²SCAN": 8.3, "PBEsol": 8.0, "LAK": 8.3}}, "another_form_of_this_boundary": {"about": "In r²SCAN, the highest form on which one of the searches ended, as the relaxation's mesh ranked them.", "energy_J_m2": 1.05, "specific_resistance_fOhm_m2": 1.53}, "the_boundary": {"about": "In r²SCAN, against the perfect crystal with as many atoms. An atom is disturbed if its dozen or so nearest neighbours lie, as a root mean square, over 0.28 Å from their places on either side, where one of the wrong element counts as missing.", "repeat's_area_A2": 126.9, "excess_volume_A3_per_A2": 0.25, "disturbed_atoms_per_nm2": 31.5, "thickness_of_their_layer_A": 6.5, "change_in_pairs_within_3.41_A_per_nm2": {"Al–Al": 0.0, "Al–Ti": -11.0, "Ti–Ti": 2.4}, "shortest_distances_A": {"Al–Al": {"here": 2.51, "in_the_bulk": 2.81}, "Al–Ti": {"here": 2.52, "in_the_bulk": 2.84}, "Ti–Ti": {"here": 2.49, "in_the_bulk": 2.81}}, "roomiest_hole's_distance_to_its_atoms_A": {"here": 2.32, "in_the_bulk": 1.99}}, "structure": {"repeat_in_the_plane_A": [[9.8293, 0.0, 0.0], [-3.254, 12.9148, 0.0]], "lower_crystal": {"fills_the_heights_below_A": -0.127, "vectors_A": [[-4.9146, 0.0, 0.0], [-1.6606, -12.9148, 0.0], [1.6442, 5.4147, 0.506]], "atoms_A": [["Ti", 7.372, 0.0, 0.0], ["Al", 9.837, -0.622, -1.265]]}, "atoms_between_A": [["Ti", 7.379, 0.004, -0.014], ["Ti", 2.451, -0.004, 0.014], ["Al", 8.16, 2.722, 0.301], ["Al", 3.244, 2.716, 0.306], ["Ti", 4.086, 5.425, 0.528], ["Ti", -0.834, 5.419, 0.542], ["Al", 4.948, 8.112, 0.714], ["Al", 0.031, 8.102, 0.728], ["Ti", 5.787, 10.818, 0.959], ["Ti", 0.865, 10.807, 0.968], ["Al", 4.895, 0.642, 1.267], ["Al", -0.023, 0.631, 1.281], ["Ti", 5.692, 3.358, 1.567], ["Ti", 0.767, 3.341, 1.587], ["Al", 6.549, 6.022, 1.788], ["Al", 1.63, 6.018, 1.79], ["Ti", 7.405, 8.706, 1.957], ["Ti", 2.492, 8.712, 1.967], ["Al", 3.308, 11.463, 2.205], ["Al", -1.626, 11.456, 2.22], ["Ti", 7.328, 1.279, 2.559], ["Ti", 2.401, 1.267, 2.593], ["Al", 3.239, 3.945, 2.866], ["Al", 8.147, 3.951, 2.878], ["Ti", 4.095, 6.622, 3.032], ["Ti", -0.825, 6.629, 3.056], ["Al", 4.952, 9.334, 3.201], ["Al", 0.027, 9.325, 3.216], ["Ti", 0.818, 12.07, 3.457], ["Ti", 5.723, 12.082, 3.499], ["Al", 4.858, 1.908, 3.831], ["Al", -0.08, 1.894, 3.882], ["Ti", 0.793, 4.575, 4.138], ["Ti", 5.701, 4.591, 4.145], ["Al", 1.632, 7.252, 4.273], ["Al", 6.56, 7.245, 4.298], ["Ti", 2.503, 9.989, 4.394], ["Ti", -2.412, 9.955, 4.394], ["Al", -1.708, 12.711, 4.761], ["Al", 3.257, 12.746, 4.768], ["Ti", 7.257, 2.521, 5.226], ["Ti", 2.331, 2.495, 5.239], ["Al", 3.284, 5.148, 5.445], ["Al", 8.146, 5.187, 5.474], ["Ti", 4.057, 7.819, 5.485], ["Ti", -0.829, 7.871, 5.54], ["Al", 4.973, 10.533, 5.649], ["Al", -0.002, 10.564, 5.673], ["Ti", 4.005, 0.353, 5.902], ["Ti", 8.82, 0.444, 6.133], ["Al", -0.09, 3.139, 6.479], ["Al", 4.949, 3.129, 6.59], ["Ti", 0.835, 5.873, 6.625], ["Al", 6.612, 8.525, 6.668], ["Al", 1.691, 8.519, 6.67], ["Ti", 5.73, 5.854, 6.729], ["Ti", 2.518, 11.14, 6.752], ["Ti", -2.476, 11.179, 6.845], ["Al", 1.224, 0.995, 7.646], ["Ti", 2.369, 3.85, 7.859], ["Ti", 4.252, 8.976, 7.941], ["Ti", 6.336, 0.893, 8.002], ["Al", 3.246, 6.46, 8.002], ["Al", -1.573, 6.475, 8.022], ["Ti", 7.456, 3.722, 8.03], ["Ti", -0.623, 9.155, 8.059], ["Al", 4.847, 11.652, 8.069], ["Al", 0.075, 11.815, 8.086], ["Al", 3.612, 1.588, 8.153], ["Ti", 2.532, 10.972, 9.236], ["Ti", 6.718, 8.444, 9.352], ["Al", -2.287, 11.057, 9.358], ["Al", 1.74, 8.372, 9.364], ["Ti", 0.848, 5.666, 9.372], ["Al", 5.789, 5.792, 9.438], ["Al", 0.032, 3.043, 9.487], ["Ti", 5.079, 3.116, 9.576], ["Ti", 9.202, 0.349, 9.833], ["Al", 4.331, 0.247, 10.184], ["Al", 5.057, 10.403, 10.375], ["Ti", 4.132, 7.799, 10.503], ["Ti", 0.141, 10.407, 10.513], ["Al", -0.728, 7.751, 10.514], ["Al", 3.282, 5.061, 10.551], ["Ti", 8.201, 5.095, 10.636], ["Ti", 2.454, 2.408, 10.64], ["Al", 7.439, 2.345, 10.7], ["Ti", 3.476, 12.588, 11.248], ["Al", -1.48, 12.6, 11.304], ["Al", 2.606, 9.816, 11.669], ["Ti", -2.314, 9.816, 11.686], ["Al", 6.631, 7.129, 11.772], ["Ti", 1.688, 7.115, 11.816], ["Al", 0.841, 4.422, 11.886], ["Ti", 5.747, 4.469, 11.911], ["Ti", 0.046, 1.756, 12.13], ["Al", 4.984, 1.768, 12.214], ["Al", 5.894, 11.941, 12.521], ["Ti", 1.001, 11.911, 12.639], ["Ti", 5.055, 9.178, 12.873], ["Al", 0.14, 9.177, 12.92], ["Al", 4.162, 6.495, 13.008], ["Ti", -0.759, 6.488, 13.033], ["Ti", 3.28, 3.817, 13.155], ["Al", 8.226, 3.799, 13.164], ["Al", 2.534, 1.12, 13.462], ["Ti", 7.449, 1.099, 13.483], ["Al", 3.45, 11.292, 13.844], ["Ti", -1.476, 11.282, 13.864], ["Ti", 2.607, 8.57, 14.131], ["Al", 7.511, 8.552, 14.144], ["Ti", 6.62, 5.875, 14.258], ["Al", 1.714, 5.863, 14.27], ["Ti", 0.845, 3.183, 14.463], ["Al", 5.773, 3.181, 14.469], ["Al", 0.09, 0.464, 14.751], ["Ti", 5.0, 0.466, 14.799], ["Ti", 5.898, 10.645, 15.101], ["Al", 0.982, 10.639, 15.151], ["Al", 5.059, 7.928, 15.368], ["Ti", 0.145, 7.918, 15.371], ["Ti", 4.171, 5.248, 15.51], ["Al", -0.752, 5.234, 15.517], ["Al", 3.326, 2.549, 15.725], ["Ti", 8.227, 2.534, 15.733], ["Al", 4.217, 12.727, 16.066], ["Ti", -0.698, 12.727, 16.066]], "upper_crystal": {"fills_the_heights_above_A": 16.192, "vectors_A": [[-9.8293, 0.0, 0.0], [3.254, -12.9148, 0.0], [4.0924, -2.7102, 0.2531]], "atoms_A": [["Ti", -4.823, 0.449, 14.8], ["Al", -2.358, -0.188, 16.066]]}}, "notes_on_the_results": {"doubts": ["On the relaxation's coarser mesh, r²SCAN's energy is 5% higher.", "Moments lower the cell by 0.76 eV in r²SCAN (with up to 0.8 μB). Not every method gains by them, so they may be a functional's error. The energy takes that state, unrelaxed, but the structure and the resistance are those of the higher state without spin."]}, "run_times": ["r²SCAN relaxation of the bulk, in our DFT code (2 atoms): 8 s on one H100.", "r²SCAN relaxation of the two strained crystals, in our DFT code (2 atoms): 94 s on 16 vCPUs (Intel Xeon 6975P-C).", "search for the boundary's low forms, on the learned potentials NEP89, PET-MAD-XS and PET-MAD, 5 runs: 5,813 to 5,860 s each on 32 vCPUs (AMD EPYC, Intel Xeon).", "anneals by molecular dynamics, and relaxations with a learned potential, and not DFT, 3 runs (250 to 260 atoms): 585 to 757 s each on one shared H100.", "r²SCAN relaxation of a form of the boundary, in our DFT code, 9 runs (248 to 262 atoms): 13 to 16 s each on one H100.", "r²SCAN single points of the grains' perfect crystals, in our DFT code, 2 runs (2 atoms): 7 to 20 s each on one H100.", "r²SCAN single point of the bicrystal, in our DFT code, 2 runs (250 atoms): 573 to 1,382 s each on one H100.", "PBEsol relaxation of the bulk, in our DFT code (2 atoms): 12 s on one H100.", "PBEsol single point of the bicrystal, in our DFT code (250 atoms): 79 s on one H100.", "PBEsol single points of the grains' perfect crystals, in our DFT code (2 atoms): 12 s on one H100.", "RPBE relaxation of the bulk, in our DFT code (2 atoms): 11 s on one H100.", "RPBE single point of the bicrystal, in our DFT code (250 atoms): 89 s on one H100.", "RPBE single points of the grains' perfect crystals, in our DFT code (2 atoms): 28 s on one H100.", "r²SCAN transmission in our DFT code, 2 runs (363 atoms): 166 to 176 s each on one H100.", "PBEsol transmission in our DFT code (363 atoms): 162 s on one H100.", "LAK transmission in our DFT code (363 atoms): 522 s on one H100."]}